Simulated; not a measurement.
{"formula": "Ca2Fe5B4", "space_group": "Fmmm", "property": "plasma frequency and Fermi velocity", "method": {"name": "r²SCAN", "program": "The DFT code and BoltzTraP2 26.3.1", "known_error": "In our tests on 28 metals, its plasma frequencies missed the measured ones by 13% in the median and were mostly too high, most of all in the magnets Fe and FeSn, at 1.7 and 2.6 times the measured."}, "notes": ["BoltzTraP2 interpolated the bands from 766 irreducible k-points. The sums over the Fermi surface are at 300 K, without spin–orbit coupling. The plasma frequency is Drude's, unscreened. All electrons are taken to have one mean free path λ, which isn't calculated. Correlations that make electrons heavier are left out.", "These are the figures of the magnetic order that is given, and can change much with that order.", "The remaining notes are on the crystal's structure and ground state.", "r²SCAN puts the magnetic metals Cr, Fe and Co too low in energy beside many of their compounds, so one that has been made can seem unstable, most of all where that element is among its competing phases.", "r²SCAN can give a metal moments that are too large, or that the real one lacks, and can choose the wrong order."], "caution": "The crystal's structure or ground state is in some doubt; see the notes after the results.", "values": {"plasma_frequency_eV": 1.86, "rms_fermi_velocity_1e5_m_per_s": 1.98, "resistivity_times_mean_free_path_1e-16_ohm_m2": 31.7, "lowest_plasma_frequency_eV": 1.57, "highest_plasma_frequency_eV": 2.0, "resistivity_times_mean_free_path_along_best_axis_1e-16_ohm_m2": 27.2, "resistivity_times_mean_free_path_along_worst_axis_1e-16_ohm_m2": 42.2, "spin_polarisation_of_current_percent": 36}, "structure": {"cell": {"a": 5.173, "b": 9.545, "c": 10.738}, "sites": [["Ca", "8i", 0, 0, 0.3485], ["Fe", "4a", 0, 0, 0], ["Fe", "8e", 0.25, 0.25, 0], ["Fe", "8f", 0.25, 0.25, 0.25], ["B", "16m", 0, 0.1651, 0.1327]], "relaxed_in": "r²SCAN", "starting_structure": "a calculated one from the Open Quantum Materials Database"}, "ground_state": {"method": "r²SCAN", "program": "dft", "energy_above_hull_meV_per_atom": 109, "magnetic_order": "ferrimagnetic", "kind_of_order_is_decided_in_this_method": false}, "notes_on_the_results": {"notes": ["The plasma frequency is 2.00 eV along a, 1.98 along b and 1.57 along c, with a root mean square of 1.86.", "The resistivity times λ is 27.2 × 10⁻¹⁶ Ω m² along b, 29.2 along a and 42.2 along c, with a harmonic mean of 31.7.", "The mean plasma frequency is 1.54 eV for the majority spin and 1.05 eV for the minority spin, which add in squares. In these sums the two spins have 0.33 and 0.08 states per eV and atom, with root-mean-square velocities of 1.81 and 2.56 × 10⁵ m/s. With one relaxation time, the current's spin polarisation is 36%, in favour of the majority spin.", "The remaining notes are on the crystal's structure and ground state.", "The magnetic order is undecided, since the lowest states are too close to rank with confidence."]}, "run_times": {"this_property": ["r²SCAN single point with band energies, 6 runs (11 atoms, 768 k-points, spin-polarised): from 21 s (bands at 383 k-points) to 53 s (bands at 280 k-points) on 16 vCPUs, summing to 3.2 min.", "BoltzTraP2, band interpolation and Boltzmann transport, 3 runs (11 atoms, 12 bands): from 5 s (115 irreducible k-points) to 7 s (766 irreducible k-points) on 4 vCPUs (Intel Xeon), summing to 17 s.", "Together these used 53 vCPU-minutes."]}}